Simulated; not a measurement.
{"formula": "NbW3Mo8", "space_group": "Cmmm", "property": "electric field gradients and quadrupole couplings", "method": {"name": "r²SCAN", "program": "dft", "known_error": "In our tests on 74 crystals, 83 quadrupole couplings of various elements lay typically 10% from the measured ones, and within 25% four times in five, though small ones can be far off."}, "notes": ["Spin–orbit coupling is left out, which can move the gradients at and beside W. In our tests it moved some heavy elements' by next to nothing, and Bi's in Bi₂Se₃ by over half."], "caution": "Some of these results are doubtful; see the notes after them.", "structure": {"cell": {"a": 4.473, "b": 9.504, "c": 8.964}, "sites": [["Nb", "2a", 0, 0, 0], ["W", "2d", 0, 0, 0.5], ["W", "4j", 0, 0.3332, 0.5], ["Mo", "4i", 0, 0.3315, 0], ["Mo", "4l", 0, 0.5, 0.2508], ["Mo", "8n", 0, 0.1673, 0.2522]], "relaxed_in": "r²SCAN", "starting_structure": "a calculated one from the Alexandria database"}, "values": {"sites": null}, "ground_state": {"method": "r²SCAN", "program": "dft", "energy_above_hull_meV_per_atom": 11, "magnetic_order": "none"}, "notes_on_the_results": {"notes": ["The gradients are for atoms at rest. Vzz is the tensor's principal value of largest size, in 10²¹ V/m², and η its asymmetry. C_Q is the size of eQVzz/h, for ⁹³Nb, which has spin 9/2 and Q = −320 mb (Stone, IAEA, INDC(NDS)-0833, 2021). A site's number counts its element's sites in the structure's order. None is given as a value, since a gradient at Nb didn't settle.", "The gradient at Nb didn't settle, since its Vzz of about +0.37 changes by 0.32 on a coarser mesh of k-points.", "Vzz at other sites: W1 +2.66 (with η = 0.84, so of unsure sign), W2 −2.91, Mo1 −0.85 (with η = 0.88, so of unsure sign), Mo2 −1.39, Mo3 −0.62. Vzz at Mo1 and Mo3 is unsure, since it changes much with the k-points.", "At another element's site that isn't called unsure, a coarser mesh of k-points may change the gradient by up to a quarter, or by 0.04 × 10²¹ V/m² where it is small."]}, "run_times": {"this_property": ["r²SCAN single point with electric field gradients, 2 runs (12 atoms): 12 s (540 k-points) and 19 s (1,024 k-points) on 16 vCPUs (AMD EPYC)."]}}